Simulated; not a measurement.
{"formula": "Al2Si4O11", "space_group": "P-1", "property": "a calculation that gave no result", "of": {"calculation": "a search for hops in a learned potential", "settings": {"ion": "Al", "by": "interstitial"}}, "method": {"name": "a search for hops in a learned potential, for the crystal as relaxed in r²SCAN+rVV10", "program": "UPET 0.3.1, and the DFT code"}, "notes": ["The remaining notes are on the crystal's structure and ground state.", "The gap in r²SCAN+rVV10 is typically 20 to 30% too narrow, by our tests."], "structure": {"cell": {"a": 5.182, "b": 5.189, "c": 9.364, "alpha": 85.86, "beta": 79.27, "gamma": 61.36}, "sites": [["Al", "2i", 0.1879, 0.1873, -0.0002], ["Si", "2i", 0.2324, 0.5103, 0.7021], ["Si", "2i", 0.4129, 0.137, 0.2993], ["O", "1a", 0, 0, 0], ["O", "2i", 0.0613, 0.2812, 0.3687], ["O", "2i", 0.1163, 0.4895, 0.8749], ["O", "2i", 0.3998, 0.1813, 0.6319], ["O", "2i", 0.461, 0.6432, 0.6755], ["O", "2i", 0.449, 0.0757, 0.1259]], "relaxed_in": "r²SCAN+rVV10", "starting_structure": "a measured one from the Crystallography Open Database"}, "ground_state": {"method": "r²SCAN+rVV10", "program": "dft", "energy_above_hull_meV_per_atom": 56, "magnetic_order": "none"}, "notes_on_the_results": {"notes": ["No barrier is given for interstitial Al, since the search in the learned potential failed to reach the saddle of a hop that may decide the barrier, and a second search, in PET-OMat, gave no sound path either. So DFT had no sound path to calculate. The search ran in the learned potential PET-MAD, in a supercell of 68 atoms that repeats every 10.4 Å, with the crystal's lattice held. The interstitial and its saddles were then relaxed again in a cell of 272 atoms (15.2 Å), whose energies are given. The potential has no notion of charge. The interstitial can rest in several forms. Form A is at (0.57, 0.42, 0.03), with 1 O at 1.91 Å, 3 more O at 2.33 to 2.65 Å and 4 Al at 2.84 to 2.91 Å. Form B, which is 1.57 eV higher, is at (0.01, 0.83, 0.43), with 2 O at 2.07 to 2.29 Å, 5 more O at 2.66 to 2.99 Å and 8 Si at 3.07 to 3.45 Å. Form C, which is 1.79 eV higher, is at (0.15, 0.79, 0.21), with 1 O at 1.87 Å. Energies are counted from the interstitial's lowest form. The interstitial's lowest hops are one from form A to form A, of 0.98 Å, with its saddle at 0.17 eV in the smaller cell; one from form A to form A, in which 2 atoms move together, by 2.83 and 2.79 Å, at 1.91 eV (2.41 in the smaller cell); one from form B to form C, of 2.03 Å, at 1.98 eV (0.41 in the smaller cell); one from form A to form C, of 2.39 Å, at 2.00 eV (0.26 in the smaller cell); one from form B to form B, of 2.31 Å, at 2.01 eV (0.31 in the smaller cell). A saddle that is given only for the smaller cell couldn't be followed into the larger. Of 40 candidate hops, 11 were followed to a saddle, and 4 of those proved to be several hops in a row. As the potential relaxes them, without DFT, the hops that it followed to a saddle cross the crystal along a at 1.91 eV, which fails a check and may be far off. That figure doesn't count as a value. Halfway along, and roughly relaxed by the potential in the smaller cell, one hop whose saddle wasn't reached lies at 0.22 eV. The search broke down there, so that is no result. Its band had its highest image at 2.95 eV when given up, which is no result either. The search was then repeated with PET-OMat as the potential. As the potential relaxes them, without DFT, the hops that it followed to a saddle cross the crystal along [−1 1 1] at 0.73 eV, which fails a check and may be far off. That figure doesn't count as a value. Halfway along, and roughly relaxed by the potential in the smaller cell, 2 hops whose saddles weren't reached lie at 2.10 eV and 2.38 eV. The search broke down there, so that is no result. Their bands had their highest images at 2.87 eV and 19.10 eV when given up, which is no result either. Every barrier, place, length and energy here, but the perfect crystal's, comes from structures that the learned potential relaxed and DFT didn't. Fixed settings of the search for hops, unless a run says otherwise: BFGS relaxes the defect's forms to 0.015 eV/Å or for 150 steps, whichever comes first. Each hop is first relaxed halfway along, in up to 5 of the roomiest ways past the atoms in between. Only hops that may bear on a barrier, and a few more, get a band, by one of those ways. Another way gets one only if its middle lies below that band's top, so a lower way can be missed. A band starts with 5 to 9 images between its ends, and has springs of 1 eV/Å² and the improved tangent. FIRE moves it to 0.3 eV/Å or for 25 steps, and then, with its top image climbing and looser limits for the others, to 0.04 eV/Å or for 80 steps. A band that passes a resting place is split there. A top image that hasn't settled is then moved on its own, by BFGS. A hop is given up if its ends relax to other places, if over 0.12 eV/Å is left on its top image, or if an atom jumps over 2.2 Å between images. In a larger cell BFGS relaxes each form and saddle to 0.01 eV/Å or for 110 steps, with a saddle kept from moving along its band. Any band still running 120 minutes into the search is stopped, and so is any relaxation at 180 minutes. Within one search, any second potential only recalculates the energies, with no atom moved, and its figures aren't given here."]}, "run_times": {"this_calculation": ["The learned potential PET-MAD, relaxations and nudged elastic bands for an interstitial's hops, then single points of the smaller cell in PET-OMat (69 atoms, at least 11 paths, minima and saddles relaxed again with 273 atoms): 2.0 h on 16 vCPUs (AMD EPYC).", "The learned potential PET-OMat, relaxations and nudged elastic bands for an interstitial's hops, then single points of the smaller cell in PET-MAD (69 atoms, at least 13 paths, minima and saddles relaxed again with 273 atoms): 50 min on 16 vCPUs (Intel Xeon).", "Together these used 45 vCPU-hours."]}}